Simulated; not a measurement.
{"formula": "CsTl2PaBr8", "space_group": "P2/m", "property": "spin–orbit splittings at the band edges", "method": {"name": "r²SCAN with spin–orbit coupling", "program": "dft", "known_error": "In our tests on 11 semiconductors with no atom heavier than tellurium, r²SCAN's split-off energies were typically 5% under the measured ones (in Carrier and Wei, arXiv:cond-mat/0403409), while its gaps are usually too narrow, and its spin splittings have had only one test against measurement (Sakano et al., arXiv:1205.3005)."}, "notes": ["The bands, and so the gap, were made self-consistent with spin–orbit coupling, with no atom moved.", "The crystal has an inversion, which with time reversal keeps every level twofold, so no band's spins are split.", "Coordinates of k are in the reciprocal axes of the conventional cell.", "The remaining notes are on the crystal's structure and ground state.", "Few compounds of Pa have been made, so a missing competing phase is likelier than usual.", "Where empty 5f levels set the gap, that in r²SCAN+rVV10 can be far narrower than a hybrid functional's, and we haven't tested it against measurement.", "With spin–orbit coupling a gap in r²SCAN+rVV10 is usually too narrow, so it needn't be nearer the real one than the gap without."], "caution": "The crystal's structure or ground state is in some doubt; see the notes after the results.", "values": {"r²SCAN_gap_without_the_coupling_eV": 1.18, "r²SCAN_gap_with_the_coupling_eV": 1.03, "valence_top_at": "Γ", "conduction_bottom_at": "zone-boundary point k = (0, 0.5, 0.5)", "valence_spin_splitting_meV": 0, "valence_spin_splitting_coefficient_α_eV_Å": 0, "conduction_spin_splitting_meV": 0, "conduction_spin_splitting_coefficient_α_eV_Å": 0}, "structure": {"cell": {"a": 6.29, "b": 10.359, "c": 7.573, "beta": 111.76}, "sites": [["Cs", "1a", 0, 0, 0], ["Tl", "2l", 0.5, 0.2198, 0.5], ["Pa", "1b", 0, 0.5, 0], ["Br", "2m", 0.6188, 0, 0.2861], ["Br", "2n", 0.4447, 0.5, 0.2261], ["Br", "4o", 0.0594, 0.31, 0.7732]], "relaxed_in": "r²SCAN+rVV10", "starting_structure": "a calculated one from the Alexandria database"}, "ground_state": {"method": "r²SCAN+rVV10", "program": "dft", "energy_above_hull_meV_per_atom": 82, "magnetic_order": "none"}, "notes_on_the_results": {"notes": ["Without the coupling, the conduction edge at the zone-boundary point k = (0.5, 0, −0.5) has three levels within 278 meV. With it, the second pair of levels there lies 331 meV higher than the first, and the third 417 meV higher. The closest fit to one threefold level has a split-off energy of 266 meV. That doesn't count as a value, since they may be unrelated f levels of Pa.", "Without the coupling, the valence edge isn't a threefold level that lies clear of the other bands, so it gets no split-off energy.", "The remaining notes are on the crystal's structure and ground state.", "The crystal's relaxation moved far from the starting structure."]}, "run_times": {"this_property": ["r²SCAN single point, 2 runs (12 atoms): 15 s (24 k-points) and 41 s (90 k-points) on 4 vCPUs (Intel Xeon).", "r²SCAN single point with band energies, 2 runs (12 atoms, 24 k-points): 11 s (bands at 44 k-points) and 16 s (bands at 74 k-points) on 16 vCPUs (Intel Xeon).", "r²SCAN single point with band energies (12 atoms, 24 k-points, bands at 11 k-points): 25 s on 4 vCPUs (Intel Xeon).", "r²SCAN+SOC single point with band energies (12 atoms, 24 k-points, with a search for the band edges over many further k-points): 15 s on 16 vCPUs (Intel Xeon).", "Together these used 17 vCPU-minutes."]}}